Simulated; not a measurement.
{"formula": "Hg2GeO4", "space_group": "Fddd", "property": "point defect", "of": {"defect": "Al on Ge's site"}, "method": {"name": "HSE06 supercell at one k-point, with the atoms held where r²SCAN+rVV10 left them after a search in PBEsol, and corrected for its size", "program": "VASP 6.6.1, with our DFT code for the band gap and the permittivities, and pydefect 0.10.1 for the correction", "known_error": "Only two deep acceptors' levels were checked, which were 0.06 and 0.13 eV deeper than measured; it binds localised holes less deeply than our study in r²SCAN, by up to 2 eV in the widest gaps."}, "notes": ["Charges from +1 to −1 were calculated, in a supercell of 56 atoms whose images lie 10.2 Å apart. There, at one mean-value k-point, away from Γ, VASP relaxed eleven defect structures with PBEsol, and then, with r²SCAN+rVV10, the best at each charge that the defect held. A relaxation stops, often at its first step in the second functional, once it is predicted to gain under 4 meV more in the first or 8 meV in the second, and that gain is counted. One that runs out of steps may have up to 50 meV left. The size correction (after Kumagai and Oba) uses a static permittivity of 8.8 to 14.6 by axis.", "VASP then ran HSE06 on three of the defect's structures and on the perfect cell, with the atoms held. Those are the states that were stable in r²SCAN or might become so, and the hybrid hasn't tested any other charge. The valence-band top is the perfect cell's highest level, moved by r²SCAN's step from its k-point to the true top, and the gap of 2.3 eV is HSE06's by our DFT code. These values leave out spin–orbit coupling, which hardly changes the ground state's gap.", "Only the nearest neighbours are listed, so longer bonds may be left out.", "The remaining notes are on the crystal's structure and ground state.", "The gap in r²SCAN+rVV10 is typically 20 to 30% too narrow, by our tests."], "caution": "The crystal's structure or ground state is in some doubt; see the notes after the results.", "values": {"host_band_gap_eV": 2.29, "stable_charges": [0, -1], "further_charges_may_be_stable": true, "transition_levels": [{"charges": "0/-1", "above_valence_band_eV": 0.55, "below_conduction_band_eV": 1.73}]}, "structure": {"origin_choice": 2, "cell": {"a": 6.639, "b": 10.483, "c": 11.529}, "sites": [["Hg", "16f", 0.125, 0.4512, 0.125], ["Ge", "8a", 0.125, 0.125, 0.125], ["O", "32h", 0.0187, 0.268, 0.4584]], "relaxed_in": "r²SCAN+rVV10", "starting_structure": "a measured one from the Crystallography Open Database"}, "ground_state": {"method": "r²SCAN+rVV10", "program": "our DFT code", "energy_above_hull_meV_per_atom": 18, "magnetic_order": "none"}, "notes_on_the_results": {"notes": ["As the Fermi level rises through the gap, the defect's charge goes from 0 to −1. (0/−1) lies 0.55 eV above the valence-band top and 1.73 eV below the conduction-band bottom. No positive state was found to be stable in the gap (but no starting structure put a second hole into the first one's distortion).", "Counting from the valence-band top, the study from r²SCAN+rVV10's energies, in the same gap, has (0/−1) at 0.75 eV. That study's energy at a charge of 0 isn't plain r²SCAN's, whose self-interaction tends to spread a carrier. The trapped hole's energy is taken from its orbital, as calculated in the same structure without that carrier.", "At a charge of −1, it has 4 O at 1.75 Å, where Ge had 4 O at 1.76 Å. At a charge of 0, with one unpaired electron and 59% of the atoms' spin on two O and one Hg, it has 4 O at 1.75 to 1.80 Å, where Ge had 4 O at 1.76 Å.", "At a charge of +1, HSE06 leaves a force of 0.8 eV/Å, net of any in the perfect cell, on an atom of a localised state that misses being stable by 0.07 eV, so that state might gain up to some tenths of an eV by relaxing. At a charge of 0 a carrier has a wide orbital, which in so small a cell gains up to 0.16 eV too much by exchange with itself, so it may be bound that much less. With self-interaction taken out, the study in r²SCAN traps a hole 0.75 eV from the valence-band top, at a charge of 0. Methods can differ by half an eV or more on such a carrier, even on one structure.", "The remaining notes are on the crystal's structure and ground state.", "Learned potentials relaxed some other structures of this formula and put them higher, and DFT didn't calculate them, so one may still be lower."]}, "run_times": {"this_property": ["Our DFT code, r²SCAN single point, 2 runs (14 atoms): 8 s (45 k-points) and 15 s (6×6×6 k-mesh) on 4 vCPUs (AMD EPYC).", "Our DFT code, r²SCAN single point with band energies, 3 runs (14 atoms): from 8 s (45 k-points, bands at 12 k-points) to 14 s (45 k-points, bands at 58 k-points) on 4 vCPUs (AMD EPYC), summing to 33 s.", "Our DFT code, HSE06 single point with band energies (14 atoms, 105 k-points, bands at 3 k-points): 2.0 min on 16 vCPUs (AMD EPYC).", "Our DFT code, r²SCAN DFPT Γ-point phonons, permittivity and Born charges with their ground state (14 atoms, 5×5×5 k-mesh, further k-points of its own for the field's response): 86 s on 16 vCPUs (AMD EPYC).", "pydefect, finite-size charge corrections, 17 runs: 1 to 3 s each on 4 vCPUs, summing to 32 s.", "Its runs, timed or not, include those on the perfect crystal, and the semilocal search for the defect's structures."]}}